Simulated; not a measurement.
{"material": "amorphous Sc₀.₇Si₀.₃O₁.₄₁N₀.₁₆ on Ge", "family": "amorphous insulators on silicon, germanium and other cubic channels", "design": {"channel": "Ge", "host": "Sc", "guest": "Si", "share": 0.3, "nitrogen": 0.1}, "what": "one cell of amorphous Sc₀.₇Si₀.₃O₁.₄₁N₀.₁₆", "formula": "Sc31N7O62Si13", "method": "Quenched from the melt with the learned potential PET-MAD, which also gave the vibrations, and relaxed with its cell in r²SCAN (our DFT code). The gap with vibrations is from one snapshot, so its difference from the gap at rest is noisy. A gap is at Γ. It passes over one filled level for every 20 anions, and up to as many empty ones that are spread over fewer than ten atoms. Our DFT code is version 0.2.0, and VASP is version 6.6.1, in our patched build r10. PET-MAD gives forces in two ways, as the gradient of its energy and by a quicker direct prediction, which needn't agree with it. This cell was quenched with the gradient, and the glasses in the method's own check against measurements with the direct forces. The optical permittivity is from r²SCAN in VASP.", "check_against_measurements": {"summary": "This method failed its check, against internal photoemission from one group on 12 channels and photoemission from seven groups on silicon. Between channels, a change in the insulator's conduction edge over the channel's valence edge was 0.68 eV off (root mean square), where 0.5 was allowed and predicting no change gives 0.70. A change of insulator was 0.69 eV off for electrons, against 0.64, and 0.87 for holes, against 0.92. Without silica, both were about twice as far off as predicting no change. Against internal photoemission, the conduction edges of insulators other than silica lay 0.5 eV too low on silicon, on average, and 0.5 eV too high on germanium. Barriers for holes were 0.7 eV too high on average, and Al₂O₃'s and HfO₂'s on silicon 0.9 to 2.3 eV too high. Nine of the alloy channels weren't compared, SiGe among them. The channel's gap, which the barrier for electrons subtracts, is unchecked, as are the density, the permittivity and the bonds.", "properties": {}}, "caveats": ["By our own rule, a cell is partly crystallised if its cations' strongest Bragg peak is over half a perfect crystal's. Glassy ones have 0.15 to 0.4 of it, and some lie between.", "The hybrid's gaps of these glasses can miss those of real films by about 2 eV either way. Silica's is 9.9 eV against a measured 8.9 (Afanas'ev and Stesmans, 2000)."], "quench_ps": 14.1, "partly_crystallised": false, "density_g_cm3": 3.398, "optical_permittivity_zz": 3.813, "gap_ev": {"r2scan": 3.772, "hse06": 4.861, "dielectric_dependent_pbe0": 5.729, "dielectric_dependent_pbe0_with_vibrations": 5.68}, "cations": {"Sc": {"anions_around": 5.774, "median_bond_angstrom": 2.115}, "Si": {"anions_around": 4.0, "median_bond_angstrom": 1.651}}, "largest_force_left_ev_angstrom": 0.038, "structure_from_learned_potential": {"lattice_angstrom": [[11.194, 0.0, 0.0], [0.0, 11.194, 0.0], [0.0, 0.0, 11.194]], "sites_fractional": [["Si", 0.7825, 0.6711, 0.1601], ["Sc", 0.8445, 0.2655, 0.1186], ["Sc", 0.8474, 0.9409, 0.1034], ["Sc", 0.1174, 0.4584, 0.2225], ["Sc", 0.0471, 0.8091, 0.5193], ["O", 0.8168, 0.2691, 0.3181], ["O", 0.9095, 0.8771, 0.9199], ["O", 0.5964, 0.3568, 0.3948], ["Sc", 0.2559, 0.691, 0.0687], ["O", 0.9976, 0.4444, 0.6163], ["O", 0.9163, 0.6427, 0.2136], ["O", 0.8733, 0.4251, 0.7996], ["Sc", 0.8751, 0.0557, 0.5976], ["O", 0.4922, 0.8273, 0.5716], ["O", 0.6622, 0.6009, 0.2121], ["O", 0.2558, 0.4848, 0.6077], ["O", 0.8396, 0.6648, 0.7919], ["O", 0.6087, 0.8394, 0.7651], ["O", 0.4357, 0.3397, 0.5546], ["Sc", 0.5523, 0.6485, 0.5576], ["O", 0.0856, 0.3198, 0.815], ["Sc", 0.432, 0.4196, 0.3833], ["Sc", 0.1476, 0.0953, 0.5588], ["Sc", 0.5079, 0.5824, 0.062], ["O", 0.1572, 0.9274, 0.8648], ["O", 0.26, 0.4881, 0.3523], ["Si", 0.3553, 0.3496, 0.1347], ["O", 0.6545, 0.5211, 0.6478], ["O", 0.9949, 0.8646, 0.191], ["Sc", 0.2829, 0.5644, 0.7757], ["O", 0.5835, 0.7084, 0.9603], ["Si", 0.7944, 0.813, 0.4978], ["Sc", 0.9996, 0.0068, 0.338], ["O", 0.795, 0.4347, 0.1311], ["O", 0.0684, 0.7104, 0.0212], ["O", 0.6629, 0.2043, 0.1749], ["N", 0.8998, 0.9113, 0.4572], ["Si", 0.032, 0.7249, 0.1656], ["O", 0.2422, 0.4271, 0.0925], ["Si", 0.5621, 0.9736, 0.0086], ["O", 0.5642, 0.1146, 0.9696], ["Sc", 0.2437, 0.2736, 0.8928], ["O", 0.2616, 0.948, 0.6398], ["Sc", 0.7378, 0.7821, 0.8877], ["Sc", 0.7263, 0.4422, 0.3142], ["N", 0.124, 0.1255, 0.2418], ["O", 0.3987, 0.8617, 0.3314], ["O", 0.0217, 0.3091, 0.1237], ["N", 0.1517, 0.1393, 0.9862], ["Sc", 0.4916, 0.1186, 0.7949], ["Sc", 0.997, 0.039, 0.8672], ["O", 0.6434, 0.1137, 0.4065], ["O", 0.0872, 0.5566, 0.8069], ["O", 0.5968, 0.2661, 0.7471], ["O", 0.4777, 0.4212, 0.1702], ["O", 0.4648, 0.5997, 0.4118], ["Sc", 0.9181, 0.3185, 0.4698], ["Si", 0.2663, 0.1402, 0.2857], ["O", 0.8156, 0.471, 0.4593], ["O", 0.3253, 0.1265, 0.8293], ["O", 0.0772, 0.7942, 0.699], ["O", 0.0409, 0.407, 0.3729], ["O", 0.7854, 0.2319, 0.5893], ["N", 0.3549, 0.3856, 0.7827], ["O", 0.7311, 0.9136, 0.5973], ["Si", 0.5906, 0.9145, 0.6402], ["O", 0.8839, 0.7076, 0.5546], ["O", 0.8191, 0.0498, 0.2499], ["Sc", 0.129, 0.511, 0.4891], ["Sc", 0.996, 0.7251, 0.8523], ["Sc", 0.7785, 0.2533, 0.7773], ["N", 0.5233, 0.0495, 0.6253], ["O", 0.4568, 0.6102, 0.7204], ["O", 0.5961, 0.4556, 0.9406], ["O", 0.3254, 0.2768, 0.261], ["O", 0.2912, 0.8688, 0.0991], ["O", 0.7588, 0.2875, 0.9589], ["Sc", 0.7774, 0.4792, 0.9566], ["Sc", 0.2955, 0.6673, 0.3401], ["Sc", 0.8268, 0.5528, 0.6265], ["Si", 0.3147, 0.3523, 0.6391], ["O", 0.94, 0.1025, 0.0589], ["O", 0.9885, 0.1467, 0.4775], ["O", 0.133, 0.9453, 0.4403], ["Si", 0.1986, 0.864, 0.7404], ["N", 0.675, 0.74, 0.4417], ["O", 0.3051, 0.1061, 0.4219], ["O", 0.8417, 0.0961, 0.786], ["O", 0.3521, 0.0611, 0.1952], ["O", 0.5227, 0.9236, 0.1433], ["O", 0.1656, 0.6827, 0.4709], ["Sc", 0.6024, 0.2283, 0.5397], ["Sc", 0.5332, 0.4445, 0.7652], ["Sc", 0.4624, 0.7531, 0.84], ["Si", 0.0705, 0.1687, 0.1065], ["O", 0.0338, 0.0368, 0.6846], ["O", 0.8018, 0.6528, 0.0176], ["O", 0.7431, 0.8062, 0.1928], ["O", 0.221, 0.249, 0.6095], ["N", 0.1528, 0.6519, 0.2196], ["O", 0.6982, 0.9325, 0.9929], ["Sc", 0.5821, 0.7536, 0.2929], ["Sc", 0.2755, 0.0144, 0.966], ["O", 0.2864, 0.7578, 0.7831], ["O", 0.4542, 0.9334, 0.9167], ["Sc", 0.3852, 0.9651, 0.5088], ["Si", 0.3855, 0.9204, 0.1976], ["Sc", 0.5834, 0.2822, 0.0353], ["Si", 0.7254, 0.1509, 0.2971], ["O", 0.3945, 0.2676, 0.0238], ["Si", 0.0193, 0.4335, 0.7638], ["O", 0.4088, 0.6741, 0.1815], ["O", 0.3633, 0.6112, 0.9471]]}, "structure_after_r2scan": {"lattice_angstrom": [[11.27, -0.25, -0.105], [-0.25, 11.059, 0.034], [-0.105, 0.034, 11.177]], "sites_fractional": [["Si", 0.7799, 0.6761, 0.1664], ["Sc", 0.8463, 0.2657, 0.1183], ["Sc", 0.8465, 0.9416, 0.1027], ["Sc", 0.1231, 0.4515, 0.2278], ["Sc", 0.0428, 0.8082, 0.5169], ["O", 0.8156, 0.2722, 0.32], ["O", 0.9087, 0.8763, 0.92], ["O", 0.5961, 0.3576, 0.3945], ["Sc", 0.2557, 0.6719, 0.0721], ["O", 0.9997, 0.4457, 0.618], ["O", 0.9113, 0.6483, 0.2222], ["O", 0.8758, 0.422, 0.7993], ["Sc", 0.876, 0.0574, 0.5982], ["O", 0.4893, 0.8272, 0.567], ["O", 0.6614, 0.5978, 0.2152], ["O", 0.2575, 0.4855, 0.6103], ["O", 0.8395, 0.6556, 0.8054], ["O", 0.6102, 0.8403, 0.7621], ["O", 0.436, 0.3475, 0.5522], ["Sc", 0.5505, 0.6477, 0.5601], ["O", 0.0816, 0.3127, 0.812], ["Sc", 0.4336, 0.4197, 0.3786], ["Sc", 0.1471, 0.0925, 0.5577], ["Sc", 0.5108, 0.5845, 0.0603], ["O", 0.1548, 0.9163, 0.8636], ["O", 0.2598, 0.4858, 0.3589], ["Si", 0.3561, 0.3541, 0.1287], ["O", 0.6546, 0.5224, 0.6473], ["O", 0.9966, 0.8661, 0.188], ["Sc", 0.2859, 0.5632, 0.7778], ["O", 0.584, 0.7165, 0.9633], ["Si", 0.7902, 0.8145, 0.5007], ["Sc", 0.9958, 0.011, 0.3366], ["O", 0.7995, 0.4361, 0.1311], ["O", 0.0651, 0.7038, 0.0258], ["O", 0.6607, 0.2039, 0.1748], ["N", 0.897, 0.9123, 0.4556], ["Si", 0.0317, 0.724, 0.169], ["O", 0.2527, 0.4458, 0.0982], ["Si", 0.5628, 0.9771, 0.007], ["O", 0.5616, 0.12, 0.9667], ["Sc", 0.2429, 0.2631, 0.8785], ["O", 0.2592, 0.9469, 0.6366], ["Sc", 0.7393, 0.7842, 0.8873], ["Sc", 0.7305, 0.4425, 0.3136], ["N", 0.1231, 0.1288, 0.2395], ["O", 0.3957, 0.8613, 0.3298], ["O", 0.0271, 0.3113, 0.1187], ["N", 0.1502, 0.1328, 0.9845], ["Sc", 0.4867, 0.1209, 0.7921], ["Sc", 0.9999, 0.0378, 0.8646], ["O", 0.6435, 0.1118, 0.4065], ["O", 0.0921, 0.554, 0.8136], ["O", 0.5988, 0.2683, 0.7436], ["O", 0.4846, 0.4192, 0.1661], ["O", 0.4651, 0.602, 0.409], ["Sc", 0.9168, 0.3192, 0.4738], ["Si", 0.2661, 0.1389, 0.2811], ["O", 0.8174, 0.4714, 0.4632], ["O", 0.3212, 0.115, 0.8286], ["O", 0.0768, 0.7857, 0.6953], ["O", 0.0373, 0.4087, 0.3744], ["O", 0.7861, 0.2317, 0.5915], ["N", 0.3605, 0.3818, 0.7827], ["O", 0.7289, 0.9181, 0.5944], ["Si", 0.5898, 0.9162, 0.6372], ["O", 0.8763, 0.7128, 0.5651], ["O", 0.819, 0.0561, 0.2466], ["Sc", 0.1301, 0.5122, 0.4916], ["Sc", 0.999, 0.7267, 0.8565], ["Sc", 0.778, 0.2498, 0.7816], ["N", 0.5233, 0.0508, 0.6245], ["O", 0.4601, 0.6112, 0.7226], ["O", 0.6012, 0.4603, 0.9417], ["O", 0.325, 0.2792, 0.2549], ["O", 0.2929, 0.8574, 0.0956], ["O", 0.7566, 0.2898, 0.9602], ["Sc", 0.7839, 0.4862, 0.9557], ["Sc", 0.2956, 0.6692, 0.3444], ["Sc", 0.8267, 0.5497, 0.629], ["Si", 0.3191, 0.3551, 0.6374], ["O", 0.9382, 0.1048, 0.0554], ["O", 0.9891, 0.1489, 0.4785], ["O", 0.1279, 0.948, 0.4371], ["Si", 0.1987, 0.859, 0.7378], ["N", 0.6713, 0.7376, 0.4446], ["O", 0.3075, 0.1065, 0.4176], ["O", 0.8468, 0.0952, 0.7852], ["O", 0.3446, 0.0577, 0.1894], ["O", 0.521, 0.9303, 0.1422], ["O", 0.1667, 0.6867, 0.4721], ["Sc", 0.6059, 0.231, 0.5385], ["Sc", 0.5371, 0.4462, 0.7665], ["Sc", 0.4626, 0.7558, 0.841], ["Si", 0.0707, 0.1696, 0.1025], ["O", 0.0341, 0.0309, 0.683], ["O", 0.7964, 0.6598, 0.0244], ["O", 0.7395, 0.8105, 0.1972], ["O", 0.2252, 0.2458, 0.6143], ["N", 0.1495, 0.6491, 0.2251], ["O", 0.6975, 0.9394, 0.9914], ["Sc", 0.5783, 0.7465, 0.2953], ["Sc", 0.2732, 0.0077, 0.9701], ["O", 0.2885, 0.756, 0.7779], ["O", 0.4544, 0.9331, 0.9139], ["Sc", 0.3837, 0.9648, 0.5068], ["Si", 0.385, 0.9181, 0.1946], ["Sc", 0.5833, 0.2876, 0.0378], ["Si", 0.7237, 0.1502, 0.2964], ["O", 0.3871, 0.271, 0.0178], ["Si", 0.0205, 0.4309, 0.7655], ["O", 0.4097, 0.6689, 0.1825], ["O", 0.367, 0.6111, 0.9452]]}, "run_times": ["r²SCAN and HSE06 on the channel's crystal in our DFT code (8 atoms): 44 s on 16 vCPUs (Intel Xeon).", "melt and quench of the insulator on the channel with PET-MAD, 10 runs (242 atoms): 646 to 1,311 s each on 16 vCPUs (AMD EPYC, Intel Xeon).", "r²SCAN relaxation of the stack in our DFT code, 10 runs (242 atoms): 276 to 660 s each on 16 vCPUs (Intel Xeon).", "melt, quench and vibrations of the glass with PET-MAD, on its energy's gradient, 6 runs (113 atoms): 3,252 to 3,648 s each on 4 vCPUs (AMD EPYC).", "r²SCAN relaxation of the glass in our DFT code, 6 runs (113 atoms): 219 to 878 s each on 16 vCPUs (AMD EPYC, Intel Xeon).", "levels of the glass in our DFT code, once with HSE06 and twice with dielectric-dependent PBE0, 6 runs (113 atoms): 248 to 478 s each on 16 vCPUs (AMD EPYC, Intel Xeon)."]}